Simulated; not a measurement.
{"formula": "La2Rh3Bi2", "space_group": "I2_13", "property": "optical response and colour of a metal", "method": {"name": "r²SCAN", "program": "dft", "known_error": "In our tests on 21 metals, its reflectance near 633 nm missed the measured one by 4 percentage points in the median, but by 19 to 28 in copper, TiN and AuAl₂, and in an earlier test by 38 in VN."}, "notes": ["The spectrum is that of independent particles, without local fields or spin–orbit coupling. The free electrons' damping isn't calculated, but taken as 0.1 eV. The transitions between bands are smeared by 0.1 eV, and their lifetimes, which would smooth peaks and dips, are left out.", "A reflectance is a flat surface's at normal incidence, and the colour is that of its mirror reflection in daylight. They and ε are means over polarisations. The film is free-standing and has that mean ε, and the sunlight is AM1.5G. The sphere is far smaller than the wavelength, and a value for a range is a mean over photon energy. The dip is the lowest clear local minimum from 390 to 750 nm, and its place is only rough.", "r²SCAN misplaces the f levels of La, so the transitions from or to them are unreliable.", "The lowest plasmon is taken as the first energy at which ε₁ rises through zero with an ε₂ under 2, or under 5 if that zero is sharp. The strongest peak of energy loss can lie far higher. Over 8 eV ε₁ often grazes zero, so the plasmon can be many eV wide, and another zero could have counted. Its energy hasn't been tested against measurement."], "structure": {"cell": {"a": 8.842}, "sites": [["La", "8a", 0.0105, 0.0105, 0.0105], ["Rh", "12b", 0.2213, 0, 0.25], ["Bi", "8a", 0.2929, 0.2929, 0.2929]], "relaxed_in": "r²SCAN", "starting_structure": "a calculated one from the Alexandria database"}, "values": {"unscreened_plasma_energy_of_free_electrons_eV": 1.6, "lowest_plasmon_eV": 11.69, "interband_onset_eV": null, "reflectance_percent": {"450 nm": 41, "550 nm": 44, "633 nm": 46, "650 nm": 47}, "permittivity_at_633_nm": {"ε1": 2.4, "ε2": 15}, "dip_in_reflectance": {"wavelength_nm": 460, "reflectance_percent": 41}, "interband_ε2": {"0.5 eV": 58, "0.75 eV": 43, "1 eV": 30, "1.25 eV": 21, "1.5 eV": 19, "2 eV": 14, "3 eV": 13, "5 eV": 10}, "colour_CIELAB": {"L*": 72, "a*": 2, "b*": 3, "C*": 3}, "sunlight_absorbed_by_an_opaque_piece_percent": 50, "daylight_through_a_10_nm_film_percent": 32, "absorption_of_a_small_sphere_in_water_um2_per_um3": {"400 to 700 nm": 15, "700 to 1350 nm": 6.3}, "mean_interband_ε2_from_800_to_2500_nm": 32}, "ground_state": {"method": "r²SCAN", "program": "dft", "energy_above_hull_meV_per_atom": 0, "magnetic_order": "none"}, "notes_on_the_results": {"notes": ["The mean ε₁ first rises through zero at 0.55 eV, but with an ε₂ of 54 that is too damped to count as a plasmon. The lowest zero that is sharp, or has little loss, is the plasmon at 11.69 eV.", "The mean ε₂ of the transitions between bands is already over 1 at 0.3 eV, the lowest energy that is looked at, so no onset is given. A clear window, in which it stays under 1 just above the plasmon, is looked for only where the plasmon lies under 5 eV.", "The absorption of a small sphere of it in water has no strong, clear peak between 0.5 and 5 eV, but rises to 46 μm² per μm³ by 5 eV. The sphere's plasmon needs ε₁ near −3.5 and a small ε₂."]}, "run_times": {"this_property": ["r²SCAN single point with independent-particle optics (14 atoms, 6×6×6 k-mesh, 280 bands, k·p interpolation between the k-points): 3.3 min on 4 vCPUs (AMD EPYC)."]}}